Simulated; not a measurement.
{"formula": "TlMnH2Cl8", "space_group": "C2/m", "property": "effective masses", "method": {"name": "r²SCAN+U+rVV10 without spin–orbit coupling or phonons, as the bare bands' conductivity masses, averaged over each edge's carriers at 300 K", "program": "The DFT code and BoltzTraP2 26.3.1"}, "notes": ["A carrier's mass is the harmonic mean over directions.", "The distance to the next band is the least at one k-point, among the states within 0.1 eV of the edge.", "The masses are averaged over magnetic domains.", "The moments are held in their order, which a real crystal may have lost at 300 K. Another order, even of nearly the same energy, can halve or double a heavy mass.", "Values are capped at 50 mₑ. A heavier mass is only rough, and the interpolation's noise can make it far too light.", "These masses can depend strongly on the U, and with the same U two codes differed by a quarter in one of our tests. Real carriers in such a crystal may hop as small polarons, which are left out.", "The remaining notes are on the crystal's structure and ground state.", "In our tests on five chlorides and bromides, the gap in r²SCAN with a U was up to 1.5 eV too narrow.", "r²SCAN+U+rVV10 can choose the wrong magnetic order, or give one to a crystal that really has none."], "caution": "Some of these results are doubtful; see the notes after them.", "values": {"electron_mass_mₑ": "over 50", "electron_masses_by_direction_mₑ": {"normal to the bc plane": "over 50", "along b": "over 50", "along c": "over 50"}, "electron_density_of_states_mass_mₑ": 18, "effective_density_of_conduction_states_at_300_K_per_cm3": 2e+21, "distance_to_the_next_conduction_band_of_its_spin_eV": 0.76, "hole_mass_mₑ": "over 50", "hole_masses_by_direction_mₑ": {"at 16° from c": "over 50", "along b": "over 50", "at 16° from the normal to the bc plane": "over 50"}, "hole_density_of_states_mass_mₑ": 18, "effective_density_of_valence_states_at_300_K_per_cm3": 1.9e+21, "distance_to_the_next_valence_band_of_its_spin_eV": 0.21}, "structure": {"cell": {"a": 10.295, "b": 7.391, "c": 7.235, "beta": 92.91}, "sites": [["Tl", "2a", 0, 0, 0], ["Mn", "2c", 0, 0, 0.5], ["H", "4i", 0.252, 0, 0.7937], ["Cl", "4i", 0.2204, 0, 0.5295], ["Cl", "4i", 0.266, 0, 0.982], ["Cl", "8j", 0.0078, 0.2364, 0.2575]], "relaxed_in": "r²SCAN+U+rVV10 (U = 1.7 eV on Mn)", "starting_structure": "a calculated one from the Alexandria database"}, "ground_state": {"method": "r²SCAN+U+rVV10", "program": "dft", "energy_above_hull_meV_per_atom": 36, "magnetic_order": "antiferromagnetic"}, "notes_on_the_results": {"notes": ["Electrons: 79 mₑ normal to the bc plane, 130 along b and 320 along c, with a harmonic mean of 130. Their density-of-states mass, with all bands and valleys, is 18.4 mₑ. At the edge's own wavevector, the next band of its spin lies 0.94 eV higher. Among the states within 0.1 eV of the edge, that vertical distance falls to about 0.76 eV.", "Holes: 53 mₑ at 16° from c, 60 along b and 120 at 16° from the normal to the bc plane, with a harmonic mean of 68. Their density-of-states mass, with all bands and valleys, is 17.8 mₑ. At the edge's own wavevector, the next band of its spin lies 0.23 eV lower. Among the states within 0.1 eV of the edge, that vertical distance falls to about 0.21 eV.", "The gap of these bands, 1.12 eV, is well under HSE06's, 2.19, but HSE06 can overstate the gaps of such compounds, so either may be the nearer.", "The magnetic cell is twice as large as the crystal's primitive cell. That folds the bands, so the next band can be the same one, brought from another wavevector.", "The remaining notes are on the crystal's structure and ground state.", "The crystal's relaxation moved far from the starting structure."], "on_the_method": {"known_error": "We have no test on magnets or on bands as narrow as its electrons' and holes', whose masses depend strongly on the functional and the U, and whose real carriers often hop as small polarons."}}, "run_times": {"this_property": ["r²SCAN+U+rVV10 single point with band energies, 5 runs (24 atoms, 72 k-points, spin-polarised): from 36 s (bands at 40 k-points) to 85 s (bands at 320 k-points) on 16 vCPUs (Intel Xeon), summing to 5.1 min.", "BoltzTraP2, band interpolation and Boltzmann transport (24 atoms, 10 bands, 58 irreducible k-points): 3 s on 4 vCPUs (Intel Xeon).", "Together these used 82 vCPU-minutes."]}}